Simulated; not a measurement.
{"formula": "TmNpO4", "space_group": "R-3m", "property": "magnetic ground state among collinear orders", "method": {"name": "r²SCAN", "program": "our DFT code", "known_error": "On compounds of Ce, Yb and the actinides in our tests, it told rightly whether a magnet has a net moment or is an antiferromagnet in 29 of 41, and gave moments to 30 of 43 that have no magnetic order."}, "notes": ["The moments are spins alone, and a site's is that within a sphere whose radius is about 0.4 of its atom's shortest bond.", "A label such as O2 counts that element's sites, in the structure's order.", "Tm is calculated as trivalent, with its 4f electrons held in the core, so their moment and levels are left out. Its PAW file is pslibrary's, regenerated with an added f projector that was set by agreement with VASP.", "Tm's empty 4f level may really lie below the conduction band, and narrow the gap.", "A partly filled 5f shell has several states in r²SCAN, and a calculation can end in one that is up to 0.1 eV per atom above the lowest, with another gap and another ranking of the magnetic orders.", "The moments on neptunium are the spins alone, without the orbital moment, which opposes the spin and is usually as large or larger. The real moments on neptunium, and their order, may be quite different, or they may vanish.", "r²SCAN puts the filled 5f levels of neptunium too high and the empty ones too low, so the real gap may be much wider than r²SCAN's, as it was by 1.5 to 2 eV in our tests of three dioxides."], "caution": "Some of these results are doubtful; see the notes after them.", "values": {"magnetic_order_without_4f_moments": "ferromagnetic", "kind_of_order_is_decided_in_this_method": false, "net_moment_without_4f_moments_μB_per_formula_unit": 2.0, "magnetisation_without_4f_moments_T": 0.31, "site_moments_without_4f_moments_μB": {"Np": 1.81, "O2": -0.06}, "list_of_orders_from_another_structure_or_filling": [{"order": "spins opposed in 2/3 of the Np–Np pairs at 3.81 Å, 2/3 at 6.28 Å and 1/3 at 6.60 Å", "energy_meV_per_magnetic_atom": -89}, {"order": "spins opposed in 2/3 of the Np–Np pairs at 3.81 Å, 1/3 at 6.28 Å and 1/3 at 6.60 Å", "energy_meV_per_magnetic_atom": -89}, {"order": "spins opposed in 2/3 of the Np–Np pairs at 3.81 Å, half at 6.28 Å and 1/3 at 6.60 Å", "energy_meV_per_magnetic_atom": -89}, {"order": "spins opposed in 2/3 of the Np–Np pairs at 3.81 Å, 1/3 at 6.28 Å and 2/3 at 6.60 Å", "energy_meV_per_magnetic_atom": -70}, {"order": "parallel spins", "energy_meV_per_magnetic_atom": 0}]}, "structure": {"cell": {"a": 3.823, "c": 17.576}, "sites": [["Tm", "3a", 0, 0, 0], ["Np", "3b", 0, 0, 0.5], ["O", "6c", 0, 0, 0.1299], ["O", "6c", 0, 0, 0.3796]], "relaxed_in": "r²SCAN", "starting_structure": "a calculated one from the Alexandria database"}, "ground_state": {"method": "r²SCAN", "program": "our DFT code", "energy_above_hull_meV_per_atom": 0}, "notes_on_the_results": {"notes": ["Opposed spins lay about as low or lower in the rougher runs, and that order may not have been relaxed in the structure by which parallel spins then gained, so the kind of order isn't decided.", "By their coarse meshes of k-points, the list's energies can be several meV off.", "This is the lowest state found from eight collinear starts. The list's distances and energies, per Np, are from rougher runs with fewer k-points, on the structure to which parallel spins first relaxed. With the two compared states relaxed and with the full k-points, the best other state (spins opposed in 2/3 of the pairs at 3.81 Å, 1/3 at 6.28 Å and 1/3 at 6.60 Å) lies 2.3 meV per Np higher. The list leaves out further states, from −70 up.", "Parallel spins gain 105 meV per Np by a distortion that changes the crystal's symmetry, to which an opposed order led, and the comparison allows for that. Much of that gain may come from another filling of the f orbitals, and not from the atoms' moves.", "A distortion to a lower symmetry strains the crystal by up to 2.2% and shifts atoms by up to 0.02 Å, which is averaged out in the structure that is given. Before that averaging, Np has 8 O (2 at 2.12, 2 at 2.24 and 4 at 2.33 Å).", "The list is from before parallel spins gained 105 meV per Np, so its differences hold much of that gain, and aren't couplings of the spins.", "Its bands and formation energy have no values with spin–orbit coupling, since VASP, which has to add it for this crystal, doesn't find our DFT code's gap, or its lack of one."]}}